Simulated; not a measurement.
{"formula": "MnB2", "space_group": "P6/mmm", "property": "sound speeds, the Debye temperature, and rough estimates of the thermal conductivity", "method": {"name": "Christoffel's equation for sound, starting from the crystal as relaxed in BEEF-vdW", "program": "VASP 6.6.1", "run_in": "BEEF-vdW", "by_quantity": ["Debye temperature, longitudinal speed of sound, transverse speed of sound: BEEF-vdW, from the elastic constants"], "in_general": "The elastic constants, from strained cells in the ground state's own method, give the speeds and the Debye temperature. Cahill's model gives the conductivity of a glass, and Slack's formula a rough one for the crystal, with no scattering calculated and the anharmonicity guessed from Poisson's ratio. In our test on 51 measured crystals, with r²SCAN's elastic constants, Slack's was typically off by a factor of 2.6, either way. The ground state's own program gives the stresses. Our own scripts fit the elastic constants to them, and apply the published formulas."}, "structure": {"cell": {"a": 2.999, "c": 2.979}, "sites": [["Mn", "1a", 0, 0, 0], ["B", "2d", "1/3", "2/3", 0.5]], "relaxed_in": "BEEF-vdW", "starting_structure": "a measured one from the Crystallography Open Database"}, "values": {"longitudinal_sound_speed_of_a_polycrystal_in_km/s": 9.06, "shear_sound_speed_of_a_polycrystal_in_km/s": 5.53, "Debye_mean_of_the_sound_speeds_in_km/s": 6.04, "highest_sound_speed_in_any_direction_in_km/s": 10.13, "lowest_sound_speed_in_any_direction_in_km/s": 4.98, "acoustic_impedance_of_a_polycrystal_in_MRayl": 49.6, "Debye_temperature_from_the_elastic_constants_in_K": 909, "least_lattice_thermal_conductivity_at_300_K_by_Cahill's_model_in_W/(m_K)": 1.82, "lattice_thermal_conductivity_at_300_K_by_Slack's_formula_in_W/(m_K)": null}, "notes_on_the_results": {"notes": ["Sound, from the elastic constants by VASP's BEEF-vdW: in a polycrystal 9.06 km/s lengthwise and 5.53 in shear, from a bulk modulus of 226 GPa, a shear modulus of 168 GPa and a density of 5.48 g/cm³. Its acoustic impedance is 49.6 MRayl.", "The three waves' speeds in km/s are 10.13, 6.38 and 4.98 along a; 7.65, 4.98 and 4.98 along c. Over all directions they range from 4.98 to 10.13.", "Debye temperature: 909 K, from a mean speed of 6.04 km/s, which is over the single crystal's directions and weights the slowest waves most.", "Cahill's model gives 1.82 W/(m K) at 300 K for the conductivity that its lattice would have as a glass, which is roughly the least that it could have.", "In BEEF-vdW it is a metal, whose electrons carry and scatter heat, so Slack's estimate is left out."]}, "run_times": {"this_calculation": ["The learned potential PET-OMat, finite-difference Hessian to precondition DFT's relaxation, 5 runs (6 atoms): 1 to 8 s each on 4 vCPUs (AMD EPYC), summing to 19 s.", "VASP, BEEF-vdW relaxation in a fixed cell for the elastic constants, 5 runs (6 atoms, 6,348 k-points, spin-polarised): from 2.2 min (1 step) to 21 min (2 steps) on 16 vCPUs, summing to 45 min.", "Together these used 12 vCPU-hours."]}}